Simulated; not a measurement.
{"formula": "FeSO4", "space_group": "Pnma", "property": "relaxed structure and ground state", "method": {"name": "r²SCAN+D4", "program": "dft", "in_general": "The crystal is relaxed with density functional theory in a plane-wave PAW code, using r²SCAN+D4, with spin. That is r²SCAN, a meta-GGA functional, with the D4 correction for dispersion forces. DFT starts from a learned potential's guess (PET-MAD or PET-OMat) where that lies near the starting structure, and from the starting structure too where the guess goes far. A few collinear magnetic orders are tried wherever a moment survives, and the relaxation keeps the starting symmetry unless such an order lowers it. All this is at 0 K, for perfectly ordered crystals, without zero-point energy, spin–orbit coupling or a Hubbard U. D4 adds an attraction between pairs of atoms, whose strength goes by their elements, their numbers of neighbours and their estimated charges, and a term for triples. For many elements the pairs' strength can change abruptly with the number of neighbours, which put steps of up to 40 meV per atom in the energies of their measured crystals as we scaled the cells. Such steps turned up with Be, Na, Mg, K, Ca, Cr, Mn, Fe, Co, Ni, Rb, Sr, Tc, Ru, Pd, In, Sn, Cs, Ba, Eu, Re, Os, Tl and Pb, though seldom with some of them. Smaller ones, of up to about 7 meV per atom, also turned up with some of the other elements, most often Mo and W."}, "notes": ["The dispersion term of r²SCAN+D4 can change abruptly with an atom's number of neighbours. As we scaled measured crystals' cells, this put steps of up to 39 meV per atom in the energies of some with Fe. We didn't check this crystal or its elements' references for such a step. One could make its cell and energy wrong."], "structure": {"cell": {"a": 8.701, "b": 6.741, "c": 4.773}, "sites": [["Fe", "4a", 0, 0, 0], ["S", "4c", 0.1781, 0.25, 0.4766], ["O", "4c", 0.1221, 0.25, 0.7701], ["O", "4c", 0.3501, 0.25, 0.4666], ["O", "8d", 0.1253, 0.0685, 0.3367]], "relaxed_in": "r²SCAN+D4", "starting_structure": "a measured one from the Crystallography Open Database", "before_relaxation": {"space_group": "Pnma", "cell": {"a": 8.704, "b": 6.801, "c": 4.787}, "sites": [["Fe", "4a", 0, 0, 0], ["S", "4c", 0.1782, 0.25, 0.4766], ["O", "4c", 0.1222, 0.25, 0.7681], ["O", "4c", 0.3496, 0.25, 0.4686], ["O", "8d", 0.1259, 0.0708, 0.3377]]}}, "values": {"volume_Å3_per_atom": 11.66, "density_g_per_cm3": 3.6, "formation_energy_eV_per_atom": -1.515, "band_gap_eV": 1.1, "least_direct_gap_eV": 1.1, "magnetic_order": "antiferromagnetic", "net_spin_moment_μB_per_formula_unit": 0.0, "largest_atomic_spin_moment_μB": 3.38}, "measured": ["Measured at an unlisted temperature: a = 8.704 Å, b = 6.801 Å and c = 4.787 Å (Weil, Acta Crystallographica E, 2007; COD 2216658). The relaxed volume is 1.2% smaller. In the measured cell, the relaxed fractional coordinates put every atom within 0.02 Å of its measured place."], "notes_on_the_results": {"notes": ["Relaxed FeSO₄: space group Pnma, 24 atoms in the primitive cell, 11.66 Å³ per atom, 3.60 g/cm³", "Neighbours: Fe has 6 O (2 at 2.00, 2 at 2.14 and 2 at 2.27 Å) [FeO₆ octahedron, uneven bonds, angles 75 to 105°]. S has 4 O (2 at 1.47, 1 at 1.48 and 1 at 1.50 Å). O1 has 1 S at 1.48 Å and 2 Fe at 2.27 Å. O2 has 1 S at 1.50 Å and 2 Fe at 2.14 Å. O3 has 1 S at 1.47 Å and 1 Fe at 2.00 Å (S–O–Fe 137°). The shortest Fe–Fe distance is 3.37 Å.", "Formation energy: −1.515 eV per atom, from ferromagnetic bcc Fe (space group Im-3m), orthorhombic S₈ (space group Fddd) and O₂ molecules.", "Magnetism: antiferromagnetic, with no net moment. Spins are parallel out to 3.37 Å, and opposed in all of the Fe–Fe pairs at 4.77 Å and in half at 4.96 Å. The spins form (001) layers 2.4 Å apart, two up and two down. The moments within atomic spheres, whose radii are about 0.4 of each atom's shortest bond and so grow with it, are Fe ±3.38, O1 ±0.03, O2 ±0.05, O3 ±0.03 μB.", "This is the lowest state found from 16 collinear starts. On the structure relaxed from parallel spins, rougher runs with fewer k-points give the states these energies in meV per Fe, by the share of Fe–Fe pairs that are opposed: this order (none at 3.37 Å, all at 4.77 Å and half at 4.96 Å), −8.0; none at 3.37 Å, none at 4.77 Å and all at 4.96 Å, −6.8; half at 3.37 Å, all at 4.77 Å and half at 4.96 Å, −5.4; all at 3.37 Å, none at 4.77 Å and none at 4.96 Å, −5.1; parallel, 0. With the full k-points, and relaxed only where that promised a gain, this state lies 8.0 meV per Fe below parallel spins. Relaxing this order promised next to no gain, so its structure is the one to which the parallel start relaxed. The list leaves out further states, from −3.4 up.", "Band gap (r²SCAN+D4): 1.10 eV, direct. That is in the zone of the magnetic cell, which is twice as large as the crystal's primitive cell and folds its bands."]}, "run_times": {"this_calculation": ["r²SCAN+D4 single point, 14 runs: from 10 s (24 atoms, 24 k-points, light settings) to 53 s (48 atoms, 12 k-points, spin-polarised, light settings) on 4 vCPUs (AMD EPYC), summing to 6.7 min.", "r²SCAN+D4 single point, 8 runs (spin-polarised): from 7 s (24 atoms, 24 k-points, light settings) to 67 s (24 atoms, 144 k-points) on 16 vCPUs, summing to 3.6 min.", "r²SCAN+D4 relaxation (24 atoms, 36 k-points, spin-polarised, 7 steps): 10 s on 16 vCPUs (AMD EPYC).", "r²SCAN+D4 single point with band energies, 2 runs (48 atoms, 72 k-points, spin-polarised): 54 s (bands at 4 k-points) and 2.8 min (bands at 39 k-points) on 16 vCPUs.", "Together these used 2.4 vCPU-hours."]}}